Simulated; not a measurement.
{"material": "amorphous AlNbO₄ on InAs", "family": "amorphous insulators on silicon, germanium and other cubic channels", "design": {"channel": "InAs", "host": "Al", "guest": "Nb", "share": 0.5, "nitrogen": 0}, "what": "one cell of amorphous AlNbO₄", "formula": "Al18Nb18O72", "method": "Quenched from the melt with the learned potential PET-MAD, which also gave the vibrations, and relaxed with its cell in r²SCAN (our DFT code). The gap with vibrations is from one snapshot, so its difference from the gap at rest is noisy. A gap is at Γ. It passes over one filled level for every 20 anions, and up to as many empty ones that are spread over fewer than ten atoms. The number of empty levels that are passed over is 0 in r²SCAN, 0 in HSE06, and in dielectric-dependent PBE0 0 at rest and 1 in the snapshot. So those four gaps may not all end on the same level. With no empty level passed over in each, and the same filled ones, the gaps would be 3.50, 4.60, 5.90 and 5.52 eV. Our DFT code is version 0.2.0, and VASP is version 6.6.1, in our patched build r10. PET-MAD gives forces in two ways, as the gradient of its energy and by a quicker direct prediction, which needn't agree with it. This cell was quenched with the gradient, and the glasses in the method's own check against measurements with the direct forces. The optical permittivity is from r²SCAN in VASP.", "check_against_measurements": {"summary": "This method failed its check, against internal photoemission from one group on 12 channels and photoemission from seven groups on silicon. Between channels, a change in the insulator's conduction edge over the channel's valence edge was 0.68 eV off (root mean square), where 0.5 was allowed and predicting no change gives 0.70. A change of insulator was 0.69 eV off for electrons, against 0.64, and 0.87 for holes, against 0.92. Without silica, both were about twice as far off as predicting no change. Against internal photoemission, the conduction edges of insulators other than silica lay 0.5 eV too low on silicon, on average, and 0.5 eV too high on germanium. Barriers for holes were 0.7 eV too high on average, and Al₂O₃'s and HfO₂'s on silicon 0.9 to 2.3 eV too high. Nine of the alloy channels weren't compared, SiGe among them. The channel's gap, which the barrier for electrons subtracts, is unchecked, as are the density, the permittivity and the bonds.", "properties": {}}, "caveats": ["By our own rule, a cell is partly crystallised if its cations' strongest Bragg peak is over half a perfect crystal's. Glassy ones have 0.15 to 0.4 of it, and some lie between.", "The hybrid's gaps of these glasses can miss those of real films by about 2 eV either way. Silica's is 9.9 eV against a measured 8.9 (Afanas'ev and Stesmans, 2000)."], "quench_ps": 13.8, "partly_crystallised": false, "density_g_cm3": 3.407, "optical_permittivity_zz": 3.274, "gap_ev": {"r2scan": 3.496, "hse06": 4.604, "dielectric_dependent_pbe0": 5.901, "dielectric_dependent_pbe0_with_vibrations": 5.849}, "cations": {"Al": {"anions_around": 4.167, "median_bond_angstrom": 1.779}, "Nb": {"anions_around": 5.222, "median_bond_angstrom": 1.927}}, "largest_force_left_ev_angstrom": 0.064, "structure_from_learned_potential": {"lattice_angstrom": [[11.747, 0.0, 0.0], [0.0, 11.747, 0.0], [0.0, 0.0, 11.747]], "sites_fractional": [["Nb", 0.8816, 0.8494, 0.8207], ["O", 0.7111, 0.019, 0.1221], ["O", 0.8015, 0.4185, 0.5755], ["Nb", 0.3538, 0.8335, 0.8158], ["Al", 0.3277, 0.0563, 0.6893], ["Nb", 0.2704, 0.5499, 0.7612], ["O", 0.7422, 0.593, 0.0769], ["Nb", 0.1146, 0.4038, 0.4995], ["Al", 0.2823, 0.2288, 0.3393], ["O", 0.9634, 0.1901, 0.2094], ["Al", 0.7939, 0.5541, 0.6442], ["O", 0.0066, 0.7822, 0.375], ["O", 0.8897, 0.5005, 0.7512], ["Al", 0.9045, 0.3518, 0.7005], ["Al", 0.1085, 0.9861, 0.7189], ["Al", 0.4481, 0.0429, 0.4434], ["Nb", 0.9907, 0.8306, 0.1059], ["O", 0.4629, 0.3515, 0.5714], ["Al", 0.9333, 0.3146, 0.2834], ["O", 0.6791, 0.5869, 0.7342], ["O", 0.7418, 0.8605, 0.731], ["O", 0.8894, 0.4132, 0.1816], ["O", 0.2268, 0.697, 0.2862], ["Nb", 0.3574, 0.2749, 0.892], ["O", 0.3119, 0.093, 0.3976], ["O", 0.8652, 0.5904, 0.3127], ["Al", 0.9955, 0.4866, 0.8601], ["O", 0.209, 0.2697, 0.9382], ["O", 0.342, 0.4103, 0.7999], ["O", 0.8384, 0.9731, 0.9027], ["O", 0.0685, 0.5658, 0.4823], ["O", 0.1097, 0.9032, 0.2026], ["O", 0.6665, 0.2297, 0.5635], ["O", 0.5167, 0.7759, 0.7656], ["Nb", 0.5539, 0.0811, 0.0511], ["O", 0.0044, 0.8275, 0.9534], ["O", 0.4937, 0.9132, 0.4808], ["O", 0.8407, 0.7937, 0.1685], ["O", 0.5485, 0.1298, 0.3715], ["Al", 0.3864, 0.4797, 0.5569], ["O", 0.2103, 0.8889, 0.4331], ["O", 0.843, 0.0091, 0.3443], ["O", 0.6411, 0.0713, 0.7062], ["O", 0.4331, 0.1525, 0.9688], ["Nb", 0.078, 0.0863, 0.1905], ["O", 0.8533, 0.2506, 0.3974], ["O", 0.0202, 0.336, 0.6033], ["O", 0.9169, 0.5283, 0.9777], ["O", 0.4721, 0.7335, 0.3315], ["Al", 0.9148, 0.1075, 0.4324], ["O", 0.2322, 0.3075, 0.456], ["O", 0.3343, 0.5892, 0.922], ["Al", 0.147, 0.8171, 0.3276], ["O", 0.7001, 0.1557, 0.9574], ["O", 0.5896, 0.2223, 0.1441], ["Nb", 0.5499, 0.2616, 0.2893], ["O", 0.3994, 0.3047, 0.2876], ["O", 0.73, 0.4084, 0.9038], ["O", 0.4343, 0.5728, 0.6631], ["O", 0.853, 0.6614, 0.5603], ["O", 0.1949, 0.1833, 0.2284], ["O", 0.3607, 0.8241, 0.961], ["Al", 0.7027, 0.2672, 0.8618], ["O", 0.0121, 0.6681, 0.1374], ["O", 0.5996, 0.7005, 0.538], ["O", 0.5656, 0.2786, 0.7916], ["O", 0.041, 0.3797, 0.3618], ["O", 0.3744, 0.5265, 0.4168], ["Nb", 0.4511, 0.5358, 0.0047], ["Nb", 0.8826, 0.5655, 0.1438], ["Nb", 0.0527, 0.1972, 0.9149], ["Nb", 0.5193, 0.2288, 0.6476], ["O", 0.431, 0.1082, 0.5806], ["O", 0.2403, 0.9563, 0.7857], ["Al", 0.8179, 0.0723, 0.0171], ["Nb", 0.6015, 0.9284, 0.7774], ["O", 0.9229, 0.9871, 0.1182], ["Al", 0.762, 0.1383, 0.6473], ["O", 0.8049, 0.2455, 0.7468], ["Al", 0.5574, 0.6601, 0.672], ["O", 0.1116, 0.0945, 0.0367], ["O", 0.9151, 0.1848, 0.9838], ["O", 0.6706, 0.8459, 0.3305], ["Al", 0.1859, 0.029, 0.4583], ["O", 0.8284, 0.7029, 0.8676], ["O", 0.2407, 0.4821, 0.6072], ["Al", 0.744, 0.3259, 0.4724], ["O", 0.8744, 0.091, 0.5718], ["O", 0.422, 0.5653, 0.1597], ["O", 0.5827, 0.5943, 0.9376], ["O", 0.0527, 0.1025, 0.7944], ["O", 0.2721, 0.7129, 0.7457], ["O", 0.1253, 0.5409, 0.8185], ["O", 0.193, 0.0501, 0.6076], ["Nb", 0.946, 0.6515, 0.4334], ["O", 0.4452, 0.3804, 0.9968], ["O", 0.0017, 0.8821, 0.7197], ["O", 0.0032, 0.3387, 0.8333], ["Nb", 0.368, 0.6296, 0.2988], ["Nb", 0.7693, 0.923, 0.2397], ["Al", 0.5666, 0.7977, 0.4332], ["O", 0.3592, 0.1917, 0.7514], ["O", 0.06, 0.0821, 0.3927], ["O", 0.6491, 0.3636, 0.3638], ["O", 0.4826, 0.0051, 0.1543], ["O", 0.5914, 0.9554, 0.9278], ["O", 0.4407, 0.9683, 0.7453], ["Nb", 0.7446, 0.5644, 0.9084]]}, "structure_after_r2scan": {"lattice_angstrom": [[11.646, 0.018, 0.122], [0.018, 11.851, 0.136], [0.122, 0.136, 11.693]], "sites_fractional": [["Nb", 0.8799, 0.8491, 0.8223], ["O", 0.7096, 0.0174, 0.1247], ["O", 0.8005, 0.4185, 0.5741], ["Nb", 0.3469, 0.8291, 0.8137], ["Al", 0.327, 0.0578, 0.6918], ["Nb", 0.2689, 0.5526, 0.7529], ["O", 0.7439, 0.5918, 0.0771], ["Nb", 0.1189, 0.4008, 0.4955], ["Al", 0.2856, 0.2259, 0.3376], ["O", 0.968, 0.1898, 0.2085], ["Al", 0.7905, 0.5516, 0.6423], ["O", 0.004, 0.7817, 0.3708], ["O", 0.8846, 0.4977, 0.7513], ["Al", 0.9032, 0.3515, 0.6997], ["Al", 0.1061, 0.9878, 0.7202], ["Al", 0.4519, 0.0445, 0.4451], ["Nb", 0.9941, 0.8305, 0.1081], ["O", 0.4659, 0.3523, 0.571], ["Al", 0.9406, 0.3132, 0.2826], ["O", 0.6761, 0.5848, 0.7355], ["O", 0.738, 0.8624, 0.7351], ["O", 0.8952, 0.4123, 0.1809], ["O", 0.2268, 0.7016, 0.2903], ["Nb", 0.3565, 0.2788, 0.8931], ["O", 0.3149, 0.0904, 0.3969], ["O", 0.8658, 0.5863, 0.3126], ["Al", 0.994, 0.484, 0.8559], ["O", 0.2057, 0.2724, 0.9401], ["O", 0.3366, 0.4103, 0.7969], ["O", 0.8353, 0.9707, 0.9047], ["O", 0.0708, 0.5619, 0.4736], ["O", 0.1134, 0.9051, 0.2032], ["O", 0.6683, 0.2298, 0.5654], ["O", 0.5135, 0.7747, 0.7682], ["Nb", 0.5508, 0.0814, 0.0547], ["O", 0.002, 0.8299, 0.9544], ["O", 0.4925, 0.9141, 0.4844], ["O", 0.8432, 0.7942, 0.1728], ["O", 0.5557, 0.1308, 0.3742], ["Al", 0.3899, 0.4799, 0.553], ["O", 0.2062, 0.8882, 0.4394], ["O", 0.8448, 0.0121, 0.3454], ["O", 0.6371, 0.0738, 0.7121], ["O", 0.431, 0.1581, 0.9755], ["Nb", 0.0829, 0.0859, 0.1898], ["O", 0.8586, 0.2502, 0.3996], ["O", 0.0197, 0.3357, 0.6006], ["O", 0.918, 0.5257, 0.9757], ["O", 0.4734, 0.7364, 0.3337], ["Al", 0.9157, 0.1062, 0.4345], ["O", 0.236, 0.3016, 0.4563], ["O", 0.3379, 0.5916, 0.9076], ["Al", 0.147, 0.8207, 0.3313], ["O", 0.6987, 0.1525, 0.9557], ["O", 0.5944, 0.2218, 0.1426], ["Nb", 0.5559, 0.2612, 0.2885], ["O", 0.4039, 0.3031, 0.2861], ["O", 0.7266, 0.4064, 0.9077], ["O", 0.4339, 0.5727, 0.6587], ["O", 0.8549, 0.6588, 0.5598], ["O", 0.2004, 0.1806, 0.2262], ["O", 0.3484, 0.8156, 0.9598], ["Al", 0.6987, 0.2683, 0.8638], ["O", 0.0133, 0.6674, 0.1341], ["O", 0.6014, 0.7021, 0.5397], ["O", 0.5618, 0.2811, 0.7941], ["O", 0.0502, 0.3768, 0.356], ["O", 0.3768, 0.5253, 0.4115], ["Nb", 0.4483, 0.5405, 0.0012], ["Nb", 0.8846, 0.5638, 0.1433], ["Nb", 0.052, 0.197, 0.9135], ["Nb", 0.518, 0.2293, 0.6503], ["O", 0.4319, 0.1107, 0.5811], ["O", 0.2366, 0.9562, 0.7887], ["Al", 0.8167, 0.0697, 0.0165], ["Nb", 0.5969, 0.929, 0.7824], ["O", 0.924, 0.9854, 0.1191], ["Al", 0.7613, 0.1385, 0.6517], ["O", 0.803, 0.2458, 0.7482], ["Al", 0.5559, 0.6612, 0.6745], ["O", 0.1143, 0.093, 0.0342], ["O", 0.9141, 0.1831, 0.9866], ["O", 0.6725, 0.8491, 0.3347], ["Al", 0.1872, 0.0279, 0.4603], ["O", 0.8311, 0.7001, 0.8633], ["O", 0.2418, 0.4806, 0.6014], ["Al", 0.7461, 0.3261, 0.4717], ["O", 0.8743, 0.0884, 0.5758], ["O", 0.4151, 0.5757, 0.1545], ["O", 0.585, 0.5962, 0.9403], ["O", 0.0507, 0.1033, 0.7946], ["O", 0.2675, 0.715, 0.7355], ["O", 0.1216, 0.5431, 0.8108], ["O", 0.1941, 0.0524, 0.6085], ["Nb", 0.9466, 0.6485, 0.4301], ["O", 0.4403, 0.3867, 0.9944], ["O", 0.9999, 0.8841, 0.719], ["O", 0.0018, 0.338, 0.8306], ["Nb", 0.3692, 0.6352, 0.2981], ["Nb", 0.7736, 0.9251, 0.2423], ["Al", 0.5652, 0.7997, 0.4356], ["O", 0.361, 0.1896, 0.7554], ["O", 0.0619, 0.0809, 0.3942], ["O", 0.6538, 0.3631, 0.3609], ["O", 0.4786, 0.012, 0.1656], ["O", 0.582, 0.9554, 0.9335], ["O", 0.4375, 0.9644, 0.7434], ["Nb", 0.7471, 0.5609, 0.9081]]}, "run_times": ["r²SCAN and HSE06 on the channel's crystal in our DFT code (8 atoms): 52 s on 16 vCPUs (AMD EPYC).", "melt and quench of the insulator on the channel with PET-MAD, 10 runs (262 atoms): 832 to 2,066 s each on 16 vCPUs (AMD EPYC).", "r²SCAN relaxation of the stack in our DFT code, 10 runs (262 atoms): 267 to 650 s each on 16 vCPUs (AMD EPYC, Intel Xeon).", "melt, quench and vibrations of the glass with PET-MAD, on its energy's gradient, 6 runs (108 atoms): 4,153 to 4,322 s each on 4 vCPUs (AMD EPYC).", "r²SCAN relaxation of the glass in our DFT code, 6 runs (108 atoms): 162 to 330 s each on 16 vCPUs (AMD EPYC, Intel Xeon).", "levels of the glass in our DFT code, once with HSE06 and twice with dielectric-dependent PBE0, 6 runs (108 atoms): 221 to 320 s each on 16 vCPUs (AMD EPYC, Intel Xeon)."]}